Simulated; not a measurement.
{"material": "TiAl(101) on LiTaO₃(11−20) (lithium niobate structure)", "family": "metal films on ceramics with which they would react", "design": {"metal": "TiAl(101)", "substrate": "LiTaO3(11-20)"}, "interface": "TiAl(101) on LiTaO₃(11−20) (lithium niobate structure)", "metal_structure": "L1₀", "model": "A clean film on a clean face, at 0 K. It is strained to a common cell with at least six of its atoms to a layer, and never to a smaller one or a multiple of that, even where the two lattices match, so it usually meets the face at many different sites. The work of adhesion is the work to part them, or twice the metal's surface energy if that is less. The contact angle follows from it by the Young–Dupré equation.", "method": "r²SCAN+rVV10 with PAW, in the DFT code. The learned potential PET-MAD searched for the face's reconstruction and the film's placing, and DFT relaxed the lowest that it found, with the ceramic's lower half held and the film's outer layers rigid. There is no dipole correction. The search had left different reconstructions on the slab's top and its underside, and the film was laid on each. The first is the top's, and the second is the underside's, copied to the top. The work is counted from the more stable interface, which is the first, to the lower of the two bare slabs and of the two free films. The structures, the distances and the work before the sides relax are that interface's. The ceramic's surface energy is that of a slab with the lower of those two reconstructions on both sides, by r²SCAN+rVV10, with its own PAW datasets and a smooth cutoff centred on 540 eV. Each material's crystal, the ceramic's surface energy and the metal's were calculated once beforehand, and aren't among this design's timed runs. The crystals are from the DFT code, and a surface energy whose method isn't given above is from the DFT code.", "check_against_measurements": {"summary": "This method failed its check. On 45 pairs that would react, changes in the work of adhesion were 1.3 J/m² from those of liquid drops, mostly read at second hand, where 0.45 was allowed and predicting none gives 0.94. Under half of the large changes had the right sign. The drops' works were divided by 0.78, for temperature. A real drop lies on the products of its reaction, while this film lies on the unreacted crystal. The angle was not scored, and the height and any barrier are unchecked.", "properties": {}}, "warnings": ["There is no Hubbard U, and no spin unless the metal is a magnet, so electrons that pass to the oxide's cations are poorly described.", "The film is perfectly ordered, and none of its elements is let gather at a face. Its contact angle is only formal."], "caution": "Some of these results are doubtful; see the notes after them.", "work_of_adhesion_J_per_m2": 2.08, "work_to_part_J_per_m2": 2.08, "work_to_part_before_sides_relax_J_per_m2": 3.28, "work_to_part_by_PET_MAD_J_per_m2": null, "given_back_as_sides_relax_J_per_m2": null, "contact_angle_degrees": 89, "metal_surface_energy_J_per_m2": 2.05, "ceramic_surface_energy_mean_of_both_faces_J_per_m2": 1.48, "first_layer_above_highest_ceramic_atom_angstrom": 2.0, "first_layer_to_nearest_ceramic_atom": {"Al–O": {"least_angstrom": 3.41, "mean_angstrom": 3.43, "film_atoms": 3, "film_atoms_near_the_least": 3, "near_means_within_angstrom": 0.35}, "Al–Li": {"least_angstrom": 3.0, "mean_angstrom": 3.49, "film_atoms": 3, "film_atoms_near_the_least": 1, "near_means_within_angstrom": 0.35}, "Al–Ta": {"least_angstrom": 2.97, "mean_angstrom": 3.49, "film_atoms": 3, "film_atoms_near_the_least": 2, "near_means_within_angstrom": 0.35}, "Ti–O": {"least_angstrom": 1.86, "mean_angstrom": 1.9, "film_atoms": 3, "film_atoms_near_the_least": 3, "near_means_within_angstrom": 0.35}, "Ti–Li": {"least_angstrom": 3.15, "mean_angstrom": 3.25, "film_atoms": 3, "film_atoms_near_the_least": 3, "near_means_within_angstrom": 0.35}, "Ti–Ta": {"least_angstrom": 3.14, "mean_angstrom": 3.18, "film_atoms": 3, "film_atoms_near_the_least": 3, "near_means_within_angstrom": 0.35}}, "in_the_top_angstrom_of_a_cell_of_the_bare_face": "3 O, 2 Li and 1 Ta, for the reconstruction under the film", "area_angstrom2": 40.6, "film_principal_strains": [0.0525, -0.07], "angle_as_laid_between_film_shortest_in_plane_bond_and_face_shortest_repeat_degrees": 57.2, "k_mesh": [5, 4, 1], "electron_barrier_with_HSE06_edges_eV": 1.03, "ceramic_HSE06_gap_on_its_mesh_eV": 5.5, "barrier_range_over_the_middle_atoms_eV": 0.67, "barrier_definition": "The bulk's HSE06 conduction edge, lined up on the electrostatic potential at the slab's middle atoms, less the slab's r²SCAN+rVV10 Fermi level. The range is the span of those atoms' line-ups. That span is between single sites of a thin, relaxed slab, and isn't the mean's error. In 173 test designs the innermost atoms alone moved the mean by at most about 0.25 eV.", "crystals": ["LiTaO₃ is indexed in R3c, with a = 5.116 Å, c = 13.763 Å, as DFT relaxed it. It started from the Crystallography Open Database's entry 2101846, which PET-MAD relaxed first.", "TiAl is indexed in P4/mmm, with a = 2.806 Å, c = 4.057 Å, as DFT relaxed it. It started from the Materials Project's entry mp-1953, which PET-MAD relaxed first."], "structure_relaxed_by_PET_MAD": {"cell_angstrom": [[0.481, 5.435, 0.0], [-7.479, 0.0, 0.0], [0.0, 0.0, 30.29]], "elements": ["O", "O", "O", "Li", "Li", "Ta", "Ta", "O", "O", "O", "O", "O", "O", "Li", "Li", "Ta", "Ta", "O", "O", "O", "O", "O", "O", "Li", "Li", "Ta", "Ta", "O", "O", "O", "O", "O", "O", "Li", "Li", "Ta", "Ta", "O", "O", "O", "Ti", "Ti", "Ti", "Al", "Al", "Al", "Ti", "Ti", "Ti", "Al", "Al", "Al", "Ti", "Ti", "Ti", "Al", "Al", "Al", "Ti", "Ti", "Ti", "Al", "Al", "Al"], "positions_angstrom": [[-5.466, 0.146, 5.868], [-0.092, 4.885, 6.548], [-7.205, 2.365, 6.185], [-6.221, 3.917, 5.5], [-3.553, 5.169, 7.16], [-0.966, 3.341, 7.436], [-6.665, 0.72, 7.097], [-2.742, 3.482, 7.128], [-5.316, 4.712, 8.332], [-0.912, 1.531, 8.319], [-0.644, 4.174, 9.078], [-5.748, 1.802, 8.541], [-3.409, 0.478, 9.152], [-4.297, 3.025, 8.436], [-7.16, 2.681, 9.97], [-5.335, 0.293, 9.916], [-1.669, 0.529, 9.919], [-7.137, 0.518, 10.551], [-1.796, 2.178, 10.812], [-4.446, 4.139, 10.897], [-4.686, 1.419, 11.483], [-1.559, 4.939, 11.567], [-6.9, 3.211, 11.848], [-7.015, 5.471, 12.404], [-3.259, 5.384, 12.442], [-1.356, 3.162, 12.45], [-5.071, 3.02, 12.409], [-3.165, 3.271, 13.075], [-5.367, 4.885, 13.38], [-0.914, 1.52, 13.468], [-0.713, 4.241, 14.079], [-5.476, 2.191, 14.153], [-3.413, 0.56, 14.428], [-3.498, 2.733, 14.898], [-7.264, 2.772, 15.023], [-5.316, 0.338, 14.942], [-1.579, 0.46, 15.007], [-7.126, 0.612, 15.655], [-1.855, 2.296, 15.778], [-4.338, 4.123, 15.803], [-4.293, 4.206, 17.644], [-6.607, 5.98, 17.657], [-8.915, 7.743, 17.602], [-4.069, 6.881, 17.912], [-6.368, 8.691, 18.013], [-9.169, 5.038, 17.903], [-5.616, 7.238, 20.22], [-7.962, 9.058, 20.213], [-3.285, 5.446, 20.193], [-3.048, 8.17, 20.101], [-5.858, 4.538, 20.124], [-8.185, 6.338, 20.104], [-4.632, 8.522, 22.482], [-7.446, 4.898, 22.482], [-2.299, 6.71, 22.482], [-2.058, 9.427, 22.482], [-4.872, 5.804, 22.482], [-7.205, 7.616, 22.482], [-4.202, 4.259, 24.79], [-6.535, 6.071, 24.79], [-8.868, 7.882, 24.79], [-3.962, 6.976, 24.79], [-6.294, 8.788, 24.79], [-9.108, 5.165, 24.79]]}, "structure_relaxed_by_DFT": {"cell_angstrom": [[0.481, 5.435, 0.0], [-7.479, 0.0, 0.0], [0.0, 0.0, 30.29]], "elements": ["O", "O", "O", "Li", "Li", "Ta", "Ta", "O", "O", "O", "O", "O", "O", "Li", "Li", "Ta", "Ta", "O", "O", "O", "O", "O", "O", "Li", "Li", "Ta", "Ta", "O", "O", "O", "O", "O", "O", "Li", "Li", "Ta", "Ta", "O", "O", "O", "Ti", "Ti", "Ti", "Al", "Al", "Al", "Ti", "Ti", "Ti", "Al", "Al", "Al", "Ti", "Ti", "Ti", "Al", "Al", "Al", "Ti", "Ti", "Ti", "Al", "Al", "Al"], "positions_angstrom": [[-5.466, 0.146, 5.868], [-0.092, 4.885, 6.548], [-7.205, 2.365, 6.185], [-6.221, 3.917, 5.5], [-3.553, 5.169, 7.16], [-0.966, 3.341, 7.436], [-6.665, 0.72, 7.097], [-2.742, 3.482, 7.128], [-5.316, 4.712, 8.332], [-0.912, 1.531, 8.319], [-0.644, 4.174, 9.078], [-5.748, 1.802, 8.541], [-3.409, 0.478, 9.152], [-4.297, 3.025, 8.436], [-7.16, 2.681, 9.97], [-5.335, 0.293, 9.916], [-1.669, 0.529, 9.919], [-7.137, 0.518, 10.551], [-1.796, 2.178, 10.812], [-4.444, 4.132, 10.853], [-4.691, 1.429, 11.455], [-1.558, 4.945, 11.539], [-6.903, 3.222, 11.81], [-7.044, 5.464, 12.42], [-3.244, 5.402, 12.445], [-1.35, 3.141, 12.467], [-5.087, 3.032, 12.41], [-3.172, 3.281, 13.046], [-5.369, 4.887, 13.335], [-0.922, 1.514, 13.425], [-0.709, 4.242, 14.043], [-5.481, 2.188, 14.113], [-3.422, 0.57, 14.372], [-3.495, 2.684, 14.865], [-7.31, 2.743, 15.013], [-5.312, 0.315, 14.924], [-1.605, 0.451, 15.033], [-7.138, 0.624, 15.6], [-1.833, 2.265, 15.728], [-4.28, 4.122, 15.717], [-4.312, 4.142, 17.576], [-6.604, 5.945, 17.593], [-8.946, 7.749, 17.581], [-4.06, 6.849, 17.834], [-6.39, 8.673, 17.937], [-9.171, 5.033, 17.823], [-5.587, 7.252, 20.126], [-7.938, 9.091, 20.125], [-3.26, 5.459, 20.086], [-3.034, 8.169, 20.012], [-5.842, 4.537, 20.028], [-8.167, 6.359, 20.006], [-4.593, 8.562, 22.373], [-7.407, 4.939, 22.373], [-2.26, 6.75, 22.373], [-2.019, 9.468, 22.373], [-4.833, 5.845, 22.373], [-7.166, 7.656, 22.373], [-4.163, 4.3, 24.681], [-6.496, 6.111, 24.681], [-8.829, 7.923, 24.681], [-3.923, 7.017, 24.681], [-6.255, 8.829, 24.681], [-9.069, 5.206, 24.681]]}, "notes_on_the_results": {"warnings": ["The film lies on a reconstruction that, when bare, is 0.21 J/m² above the other. The work to part assumes that the face has time to rebuild as it's bared, and would be 2.29 J/m² if it hadn't. A film that is laid cold may stay on the lower reconstruction, where it takes 1.19 J/m² to part.", "The face's reconstructions come from short searches, so the film or the bare face may prefer yet another.", "By PET-MAD's energies of known phases, these two would react, by 0.26 eV an atom. This is their contact before any new phase has grown."], "why_null": "work_to_part_by_PET_MAD_J_per_m2 and given_back_as_sides_relax_J_per_m2 weren't calculated for the slabs that give the work to part."}, "run_times": ["search of a film's placings with PET-MAD (64 atoms): 45 s on 16 vCPUs (Intel Xeon).", "r²SCAN+rVV10 relaxation of a slab, 5 runs (24 to 64 atoms): 67 to 765 s each on 16 vCPUs (Intel Xeon).", "r²SCAN+rVV10 single point of a bare slab, 2 runs (40 atoms): 19 to 28 s each on 16 vCPUs (AMD EPYC, Intel Xeon).", "r²SCAN+rVV10 single point of a bare film in the DFT code, 2 runs (24 atoms): 15 s each on 16 vCPUs (AMD EPYC, Intel Xeon).", "r²SCAN+rVV10 single point of a joined cell, 2 runs (64 atoms): 48 to 64 s each on 16 vCPUs (Intel Xeon).", "r²SCAN+rVV10 single point of a crystal (10 atoms): 14 s on 16 vCPUs (Intel Xeon).", "HSE06 single point of a crystal (10 atoms): 11 s on 16 vCPUs (AMD EPYC).", "search of a film's placings with PET-MAD (64 atoms): 89 s on 16 vCPUs (AMD EPYC).", "r²SCAN+rVV10 relaxation of a joined cell (64 atoms): 391 s on 16 vCPUs (Intel Xeon).", "r²SCAN+rVV10 relaxation of a bare slab, 2 runs (40 atoms): 212 to 520 s each on 16 vCPUs (Intel Xeon).", "r²SCAN+rVV10 relaxation of a bare film in the DFT code, 2 runs (24 atoms): 81 to 177 s each on 16 vCPUs (Intel Xeon)."]}